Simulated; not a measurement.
{"formula": "SrNi5In", "space_group": "R-3m", "property": "magnetic ground state among collinear orders", "method": {"name": "r²SCAN", "program": "dft", "known_error": "On metals of V to Ni other than oxides and halides in our tests, it told rightly whether a magnet has a net moment or is an antiferromagnet in 82 of 96, made strong magnets' net moments 14% too large on average, and gave moments to 13 of 22 that have no magnetic order. Its competing phases and elements may have used any of our builds. Put on one zero, their energies agreed within 0.13 meV per atom in nine of ten, but about one magnetic run in fifty ended in another state."}, "notes": ["The moments are spins alone, and a site's is that within a sphere whose radius is about 0.4 of its atom's shortest bond.", "A label such as Sr2 counts that element's sites, in the structure's order.", "Plain r²SCAN's moments in the antiferromagnetic metals that we tested were about right where the measured ones are large, but 1 to 2 μB too high where those are about 2 μB or less. Plain r²SCAN also gives moments, small or large, to many metals that have no magnetic order."], "caution": "Some of these results are doubtful; see the notes after them.", "structure": {"cell": {"a": 4.926, "c": 29.732}, "sites": [["Sr", "3a", 0, 0, 0], ["Sr", "3b", 0, 0, 0.5], ["Ni", "6c", 0, 0, 0.1657], ["Ni", "6c", 0, 0, 0.2989], ["Ni", "18h", 0.1662, 0.8338, 0.9004], ["In", "6c", 0, 0, 0.3894]], "relaxed_in": "r²SCAN", "starting_structure": "a calculated one, made by putting other elements into a structure from the Materials Project or the Crystallography Open Database and relaxing it with the learned potential PET-OMat"}, "values": {"magnetic_order": "antiferromagnetic", "kind_of_order_is_decided_in_this_method": false, "net_moment_μB_per_formula_unit": 0.0, "site_moments_μB": {"Sr2": [0.03, -0.03], "Ni1": [0.54, -0.54], "Ni2": [0.09, -0.09], "Ni3": [0.4, -0.4]}, "list_of_orders": [{"order": "the ground state's order (spins opposed in none of the Ni1–Ni3 pairs at 2.47 Å, none of the Ni1–Ni1 pairs at 2.84 Å and all of the Ni3–Ni3 pairs at 6.09 Å)", "energy_meV_per_magnetic_atom": -1.2}, {"order": "parallel spins", "energy_meV_per_magnetic_atom": 0}, {"order": "spins opposed in all of the Ni1–Ni3 pairs at 2.47 Å, all of the Ni1–Ni1 pairs at 2.84 Å and none of the Ni3–Ni3 pairs at 6.09 Å", "energy_meV_per_magnetic_atom": 11.5}]}, "ground_state": {"method": "r²SCAN", "program": "dft", "energy_above_hull_meV_per_atom": 92}, "notes_on_the_results": {"notes": ["By their coarse meshes of k-points, the list's energies can be several meV off.", "The magnetic order is undecided, since the lowest states are too close to rank with confidence. One of them has a net moment of 1.4 μB per formula unit, and the values are for another. Spins are parallel out to 5.84 Å, and opposed in all of the Ni3–Ni3 pairs at 6.09 Å and in none at 6.34 Å. The spins form (001) layers 2.0 to 5.9 Å apart, three up and three down.", "This is the lowest state found from 35 collinear starts. The list's distances and energies, per magnetic atom, are from rougher runs with fewer k-points, on the structure relaxed from parallel spins. With the two compared states relaxed and with the full k-points, this state lies 2.0 meV per magnetic atom below parallel spins. The list leaves out further states, from +14.5 up. The atoms that count as magnetic here are 4/5 of the Ni."]}}